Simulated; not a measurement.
{"formula": "Pt", "space_group": "Fm-3m", "property": "dilute substitutional solute", "of": {"solute": "Sn"}, "method": {"name": "r²SCAN supercell, relaxed in a fixed cell and corrected for its strain", "program": "dft", "known_error": "In pure non-magnetic metals, plain r²SCAN missed 22 measured heats of solution by 0.13 eV on average and up to 0.5, 32 changes of volume by 0.6 Å³ and up to 3.8, with transition metals' the worst, and 18 bindings with a vacancy by 0.07 eV and up to 0.2, and all three heats at saturation were 0.3 to 0.7 eV too high."}, "notes": ["One atom of Sn took the place of one of Pt in a supercell of 48 atoms that repeats every 9.7 Å, and the atoms were relaxed in the fixed cell.", "No site between the atoms was calculated. Each relaxation kept its starting symmetry, so a lower form with less would have been missed. Zero-point motion and the entropy of vibrations are left out.", "The values leave out spin–orbit coupling."], "caution": "The crystal's structure or ground state is in some doubt; see the notes after the results.", "structure": {"cell": {"a": 3.94}, "sites": [["Pt", "4a", 0, 0, 0]], "relaxed_in": "r²SCAN", "starting_structure": "a measured one from the Crystallography Open Database"}, "values": {"replaces": "Pt", "heat_of_solution_from_its_element_eV": -1.39, "heat_of_solution_at_saturation_eV": 0.18, "change_of_volume_Å3_per_solute_atom": 3.7, "strongest_binding_with_a_neighbouring_vacancy_eV": 0.19}, "ground_state": {"method": "r²SCAN", "program": "dft", "energy_above_hull_meV_per_atom": 0, "magnetic_order": "none"}, "notes_on_the_results": {"notes": ["Its heat of solution is −1.39 eV, counted from grey Sn (space group Fd-3m), so dissolving it gives off heat. At saturation the heat is 0.18 eV, with a chemical potential, counted from the element at 0 K, of −1.57 eV for Sn, in equilibrium with solid Pt₃Sn from the Materials Project. The higher that is, the less dissolves. r²SCAN puts grey tin about 0.1 eV too low beside the metal, which raises a heat that is counted from it.", "Relaxing moves the nearest atoms: 12 Pt by under 0.01 Å on average. By the cell's stress and the host's bulk modulus, each atom of Sn would swell the crystal by 3.7 Å³, or 25% of a mean atom's volume. For the fixed cell's strain, 0.01 eV has been taken off its energy there. No moment was put on the solute.", "Its binding energy with a vacancy of Pt at 2.79 Å is 0.19 eV, so they attract. There the Sn moves 0.12 Å towards the empty site. That is counted from the solute and the vacancy in cells of their own, with every cell corrected for its strain.", "The remaining notes are on the crystal's structure and ground state.", "Learned potentials relaxed some other structures of this formula and put them higher, and DFT didn't calculate them, so one may still be lower."]}, "run_times": {"this_property": ["Choice of a supercell: 4 s on 16 vCPUs (AMD EPYC).", "r²SCAN single point, 3 runs (1 atom, 10,080 k-points): 39 to 46 s each on 4 vCPUs (AMD EPYC), summing to 2.1 min.", "r²SCAN single point, 6 runs: from 70 s (47 atoms, 3×3×3 k-mesh, spin-polarised) to 7.0 min (47 atoms, 210 k-points) on 16 vCPUs, summing to 17 min.", "r²SCAN relaxation in a fixed cell, 6 runs (3×3×3 k-mesh): from 29 s (48 atoms, 4 steps) to 94 s (47 atoms, 5 steps) on 16 vCPUs, summing to 5.0 min.", "Together these used 6.1 vCPU-hours.", "Its runs, timed or not, include those on the perfect crystal, but not any shared ones behind its elements' energies and its competing phases."]}}